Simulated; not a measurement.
{"formula": "BaGaAlO4", "space_group": "C2", "property": "refractive index and optical absorption", "method": {"name": "r²SCAN by independent particles, moved to HSE06's gap, without excitons, local fields, phonons or spin–orbit coupling", "program": "dft", "known_error": "In our tests on 54 crystals with direct gaps over 1.2 eV, it missed the refractive index measured below the gap by 3% on average, while Abbe numbers were about a quarter too high, and absorption near the edge was often only half the measured."}, "notes": ["The remaining notes are on the crystal's structure and ground state.", "The gap in r²SCAN is typically 20 to 30% too narrow, by our tests."], "structure": {"cell": {"a": 9.173, "b": 5.259, "c": 8.917, "beta": 91.87}, "sites": [["Ba", "4c", 0.008, 0, 0.24], ["Ga", "4c", 0.1656, 0.47, 0.5551], ["Al", "4c", 0.1669, 0.522, 0.9451], ["O", "2a", 0, 0.6476, 0], ["O", "2b", 0, 0.2884, 0.5], ["O", "4c", 0.1657, 0.5815, 0.7507], ["O", "4c", 0.1797, 0.7475, 0.435], ["O", "4c", 0.1829, 0.194, 0.9803]], "relaxed_in": "r²SCAN", "starting_structure": "a calculated one from the Alexandria database"}, "values": {"refractive_index_at_long_wavelengths": 1.71, "electronic_permittivity": 2.91, "refractive_index_at_589_nm": 1.73, "refractive_index_at_589_nm_by_polarisation": {"at 36° from c": 1.71, "along b": 1.73, "at 38° from a": 1.74}, "birefringence_at_long_wavelengths": 0.029, "birefringence_at_589_nm": 0.03, "abbe_number": 49, "onset_of_direct_absorption_at_1_per_μm_eV": 5.5, "onset_above_band_gap_eV": 0.14, "onset_of_direct_absorption_at_10_per_μm_eV": 6.2, "direct_absorption_at_589_nm_per_μm": 0, "efficiency_of_an_ideal_solar_cell_0.5_μm_thick_by_direct_absorption_percent": 0.0}, "ground_state": {"method": "r²SCAN", "program": "dft", "energy_above_hull_meV_per_atom": 14, "magnetic_order": "none"}, "notes_on_the_results": {"notes": ["Every transition is moved up by 1.05 eV, which makes the least direct gap 5.36 eV, as in HSE06. That is also its band gap.", "The transition across r²SCAN's least direct gap, at Γ, is allowed: its Kane energy 2|p|²/m is 1.22 eV, as a mean over polarisations.", "Some polarisation reaches 1 per μm at 5.37 eV, and at 5.77 eV all of them do, a spread of 0.39 eV. The first polarisation lies at 16° from a and the last at 19° from c, 90° apart.", "Up to 12 eV, the mean ε₂, smoothed, has a peak of 2.9 at 8.7 eV.", "The onsets share the error of HSE06's gap. In our tests on crystals other than halides to which it gave 4 to 6 eV, HSE06 missed 14 measured band gaps by 0.4 eV on average, nearly always too narrow, and 28 edges of absorption by as much, either way."]}, "run_times": {"this_property": ["HSE06 single point with band energies (14 atoms, 30 k-points, bands at 4 k-points): 23 s on 16 vCPUs (AMD EPYC).", "r²SCAN single point with independent-particle optics, 2 runs (14 atoms, 96 k-points): 77 s (1 k-point for the optics, 36 empty bands) and 16 min (56 empty bands) on 4 vCPUs.", "Together these used 74 vCPU-minutes."]}}